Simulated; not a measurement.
{"formula": "Ti2AgAl3", "space_group": "R-3m", "property": "electric field gradients and quadrupole couplings", "method": {"name": "r²SCAN", "program": "dft", "known_error": "In our tests on 74 crystals, none a known magnet or with a U, 83 quadrupole couplings lay typically 10% from the measured ones, but small ones can be far off, and in four salts with nearly degenerate d orbitals Fe's Mössbauer splittings were mostly 1.6 to 3 times too large."}, "notes": ["The gradients are for atoms at rest. Vzz is the tensor's principal value of largest size. A coupling is the size of eQVzz/h, for the isotope's tabulated quadrupole moment Q (Stone, IAEA, INDC(NDS)-0833, 2021).", "The gradients are those of the magnetic state, whose order, uneven filling of the orbitals or slight distortion can give a site a gradient or an asymmetry that the structure's symmetry forbids. Where it makes a site's atoms differ, the largest is given. An NQR line leaves out the hyperfine field of that order, which would split it.", "The remaining notes are on the crystal's structure and ground state.", "r²SCAN can give a metal moments that are too large, or that the real one lacks, and can choose the wrong order."], "caution": "Some of these results are doubtful; see the notes after them.", "values": {"sites": {"Ti": {"Vzz_1e21_V_per_m2": -0.67, "asymmetry": 0.0, "isotope": "49Ti", "quadrupole_coupling_size_MHz": 4.0, "highest_NQR_line_MHz": 0.858}, "Ag": {"Vzz_1e21_V_per_m2": 2.13, "asymmetry": 0.0}, "Al": {"Vzz_1e21_V_per_m2": 0.47, "asymmetry": 0.64, "Vzz_axis": "at 64° to its shortest bond (to Ag)", "isotope": "27Al", "quadrupole_coupling_size_MHz": 1.65, "highest_NQR_line_MHz": 0.465}}}, "structure": {"cell": {"a": 5.231, "c": 12.339}, "sites": [["Ti", "6c", 0, 0, 0.3807], ["Ag", "3a", 0, 0, 0], ["Al", "9d", 0.5, 0, 0.5]], "relaxed_in": "r²SCAN", "starting_structure": "a guess, made by putting other elements into a known structure and scaling its cell"}, "ground_state": {"method": "r²SCAN", "program": "dft", "energy_above_hull_meV_per_atom": 63, "magnetic_order": "ferromagnetic"}, "notes_on_the_results": {"notes": ["By Löwdin's projections, Al's p orbital along the axis of Vzz holds 0.76 electrons, and the two across it 0.95 each on average. These counts move charge from anions to cations, so they compare only between sites with like neighbours, and to about 0.03 electron. In our tests an imbalance of under 0.2 electron followed the gradient poorly.", "At Ti and Ag, a coarser mesh of k-points may change the gradient by up to a quarter, or by 0.04 × 10²¹ V/m² where it is small."]}, "run_times": {"this_property": ["r²SCAN single point with electric field gradients, 2 runs (6 atoms, spin-polarised): 21 s (13×13×13 k-mesh) and 32 s (16×16×16 k-mesh) on 16 vCPUs (AMD EPYC).", "r²SCAN single point (6 atoms, 1,024 k-points, spin-polarised): 35 s on 4 vCPUs (AMD EPYC).", "Together these used 16 vCPU-minutes."]}}